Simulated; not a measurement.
{"material": "amorphous SiO₂/largely crystalline HfO₂ with an oxide layer of Ga, at 10.9×10¹⁴ cations/cm²", "family": "thinner and thicker dipole layers between amorphous silica and largely crystalline hafnia", "design": {"dopant": "Ga", "codopant": null, "share": 50, "cations": 12}, "added_cations_1e14_per_cm2": {"Ga": 10.88}, "method": "Learned potentials made this structure. NEP89 quenched the two films, and PET-MAD relaxed them, and then, with every mass set to 25 u, melted the middle of the stack at 5000 K, held it at 3200 K for 4.5 ps, cooled it to 1400 K in 9 ps and then to 100 K, and relaxed it. r²SCAN at 500 eV (PAW, Γ point, dipole correction) then relaxed it for up to 12 steps, towards 0.12 eV/Å. Atoms tagged 0 stayed where the potentials put them, and those tagged 2 moved as one body. The undoped stacks' and crystalline oxides' values were calculated beforehand in the DFT code, with the same PAW files. A threshold shift is the vacuum step of a blank, which is the same stack with a layer of HfO₂, less this stack's. The blank's layer has as many cations as this one. What HSE06 adds to the blank is taken from a blank with eight. No cell was tested for whether bonds still join the silica to the hafnia.", "check_against_measurements": "At this dose the method failed its check. With La, Al and Y, mean shifts from the blank were 0.37 V off, where predicting no shift gives 0.29, though the three came out in the measured order. From the stack with no layer, which wasn't the check's zero, they were 0.20 V off. The measured values were interpolated or scaled from other doses, and the other elements and quantities are unchecked at this one. No measured shift was compared for Ga.", "limits": "There is no silicon channel, gate metal or fixed charge, and the layer was put at the interface by hand. The potentials have no explicit long-range electrostatics. PET-MAD's energies favour large dipoles more than r²SCAN's do, so it probably exaggerates differences between layers. The slab's free faces can set its gap. The melt's height is fixed by an assumed volume for each oxide, which the added thickness mostly repeats.", "note": "This is one small glass. Its step scatters from glass to glass by 0.6 to 1.2 V, depending on the layer, so only the mean of many is a prediction. A state's shares are as the DFT code divides it among the atoms, and another division would give other shares.", "zero_of_the_shifts": "The blank only adds HfO₂ to HfO₂, which should shift nothing, yet its vacuum step lies 0.41 ± 0.05 V from that of the stack with no layer, for an unknown cause. So the zero of these shifts is unsure by about that much, and those from the blank were mostly more negative than the measured ones.", "threshold_shift_of_all_cells_V": {"mean": 0.132, "standard_error": 0.076, "cells": 128, "mean_from_the_stack_with_no_layer": 0.542}, "r2SCAN": {"vacuum_step_hafnia_less_silica_eV": -1.716, "slab_gap_eV": 3.816, "highest_filled_state_shares": {"Si": 0.01, "O": 0.95, "Hf": 0.01, "Ga": 0.03}, "lowest_empty_state_shares": {"Si": 0.02, "O": 0.59, "Hf": 0.08, "Ga": 0.31}, "threshold_shift_V": -0.136, "largest_force_left_eV_per_angstrom": 0.521, "dopants": {"Ga": {"effective_coordination_number": 4.12, "oxygen_bond_angstrom": 1.869, "share_of_its_oxygens_on_Si": 0.24, "share_of_its_oxygens_on_Hf": 0.65}}, "Si_O_Si_bridges": 42, "oxygens_on_one_Si": 12, "O_O_bonds": 0}, "structure_from_the_learned_potentials": {"cell_angstrom": [10.5, 10.5, 30.0], "elements": "Si O O O O O O Si O Si O O Si O Si Si O O O O O O O Si O Si Si Si O Si O O Si O Si O O O Si Si O O O O O O Si Si O O O O O O Si Si O O O O O Si Si O O O O Si O Si O Si Hf O O Hf O O Hf Hf Hf O O Hf O O Hf O O O O O O Hf Hf O O Hf O O O O O O O O Hf O O Hf O O Hf Hf O O Hf O O O O O O Hf O Hf O O O Hf O O O Hf Hf Hf Hf O O O O O Hf Hf Ga Ga Ga Ga Ga O O O Ga O O O O O O Ga O O O Ga O O O Ga Ga O Ga O O Ga", "tags": "111010101010111010011001010101100011111010010110000111001101001101000001211112221112221121212212111211121112221221221211222121111212212121212222111111111111111111111111111111", "positions_angstrom": [[4.854, 3.958, 15.771], [2.067, 0.442, 11.036], [0.558, 6.767, 11.622], [4.388, 4.452, 6.289], [2.743, 8.728, 12.058], [7.135, 4.186, 6.222], [3.82, 2.009, 12.379], [8.097, 5.47, 6.597], [6.37, 4.447, 15.451], [2.338, 1.19, 6.033], [6.515, 1.167, 10.028], [5.652, 2.505, 7.666], [5.918, 7.58, 9.782], [7.063, 6.485, 10.092], [8.157, 3.61, 11.78], [0.326, 8.301, 8.658], [8.572, 7.642, 12.143], [5.387, 7.601, 8.266], [7.51, 8.94, 7.2], [7.337, 4.523, 12.845], [3.134, 6.306, 12.553], [2.685, 3.723, 8.001], [7.8, 0.941, 7.79], [0.618, 3.294, 11.222], [9.202, 10.196, 5.644], [7.355, 5.178, 14.349], [0.176, 9.542, 5.976], [1.594, 5.766, 12.358], [9.549, 5.746, 5.896], [3.535, 1.126, 11.077], [9.684, 4.055, 11.378], [5.148, 8.707, 6.004], [6.307, 1.23, 8.438], [0.181, 9.492, 7.59], [1.646, 9.409, 11.08], [6.959, 6.725, 14.312], [9.636, 8.044, 9.733], [4.596, 7.324, 10.659], [7.333, 5.092, 9.321], [5.132, 10.328, 6.261], [4.728, 2.457, 15.228], [1.743, 5.409, 6.061], [5.978, 4.854, 8.503], [0.642, 2.26, 12.449], [0.517, 6.892, 7.868], [3.554, 1.962, 9.686], [3.928, 7.625, 12.071], [0.481, 6.482, 6.294], [0.49, 7.967, 5.508], [2.345, 2.781, 5.576], [3.814, 0.568, 5.716], [6.59, 9.002, 10.109], [1.605, 8.721, 9.606], [8.129, 2.092, 12.285], [2.765, 4.144, 6.431], [6.256, 7.944, 6.936], [7.459, 3.854, 10.326], [5.149, 8.109, 13.073], [8.501, 5.274, 8.172], [4.595, 10.392, 11.089], [6.557, 0.323, 5.598], [7.849, 10.387, 6.529], [6.194, 10.336, 10.905], [0.168, 9.294, 11.776], [1.267, 0.123, 5.404], [0.987, 2.643, 9.753], [5.297, 0.058, 7.886], [2.272, 2.344, 8.746], [1.971, 1.234, 7.617], [5.749, 4.013, 7.112], [7.004, 6.656, 6.317], [9.897, 7.884, 11.346], [10.033, 2.163, 24.161], [1.999, 0.513, 20.917], [9.987, 3.62, 20.381], [0.642, 5.509, 20.462], [10.132, 0.801, 20.17], [3.635, 3.912, 24.588], [2.192, 7.41, 23.066], [4.783, 5.66, 24.154], [9.111, 9.998, 16.043], [4.012, 10.265, 14.744], [0.599, 3.216, 15.733], [10.031, 5.662, 24.17], [6.033, 5.661, 22.569], [6.075, 0.41, 24.535], [8.362, 4.093, 19.3], [1.976, 3.801, 20.94], [8.883, 7.413, 24.596], [0.196, 7.505, 19.258], [8.886, 0.419, 24.596], [1.79, 9.588, 18.774], [8.884, 3.911, 24.591], [4.782, 9.158, 24.16], [5.937, 5.877, 20.433], [0.782, 9.155, 22.584], [7.212, 0.384, 20.862], [2.362, 6.184, 15.336], [6.823, 3.948, 20.851], [0.826, 3.914, 24.534], [7.162, 7.491, 20.937], [2.823, 7.284, 17.542], [9.498, 3.925, 17.632], [3.31, 9.159, 22.772], [7.054, 9.03, 18.866], [4.751, 10.082, 18.66], [0.98, 8.085, 17.507], [8.562, 2.163, 22.772], [0.826, 0.412, 24.534], [7.448, 7.412, 23.063], [7.129, 5.774, 18.81], [3.635, 7.41, 24.587], [10.034, 9.162, 24.172], [3.11, 3.768, 18.864], [8.561, 9.164, 22.785], [3.307, 5.661, 22.771], [8.439, 0.356, 19.069], [0.789, 2.161, 22.579], [4.298, 3.975, 17.308], [7.461, 2.192, 19.107], [0.781, 5.665, 22.583], [3.314, 2.159, 22.778], [6.076, 3.917, 24.535], [5.918, 1.977, 20.522], [3.635, 0.408, 24.591], [5.775, 9.205, 20.472], [9.507, 1.017, 14.574], [1.77, 5.323, 18.85], [1.956, 1.102, 14.562], [7.449, 0.413, 23.068], [1.996, 7.289, 20.893], [8.56, 5.663, 22.782], [6.075, 7.407, 24.53], [8.542, 7.521, 19.12], [7.446, 3.914, 23.063], [0.637, 9.397, 20.418], [4.782, 2.16, 24.167], [9.795, 0.859, 17.492], [6.036, 2.167, 22.584], [4.687, 7.582, 20.089], [0.825, 7.413, 24.544], [6.036, 9.156, 22.578], [2.197, 3.91, 23.062], [2.198, 0.409, 23.064], [5.975, 9.608, 17.373], [3.76, 1.516, 14.099], [0.77, 2.237, 20.582], [10.062, 4.806, 16.054], [8.24, 0.604, 13.265], [6.965, 10.148, 12.318], [8.052, 9.488, 14.396], [2.85, 8.033, 14.839], [4.7, 8.55, 14.805], [0.636, 6.25, 16.443], [7.465, 0.159, 17.053], [4.181, 2.184, 19.526], [5.66, 8.293, 16.244], [1.539, 2.4, 18.645], [9.164, 9.167, 20.096], [0.452, 2.116, 14.21], [0.703, 9.384, 15.908], [3.842, 5.008, 15.053], [4.686, 0.304, 21.035], [3.127, 6.815, 19.357], [9.186, 5.84, 20.1], [8.868, 4.922, 14.806], [1.16, 5.539, 13.907], [2.184, 9.827, 14.938], [7.304, 8.167, 13.286], [9.246, 8.365, 17.315], [0.199, 2.429, 17.406], [1.737, 4.445, 11.464], [4.18, 5.186, 19.841], [3.358, 0.403, 19.611]]}, "structure_after_r2SCAN": {"cell_angstrom": [10.5, 10.5, 30.0], "elements": "Si O O O O O O Si O Si O O Si O Si Si O O O O O O O Si O Si Si Si O Si O O Si O Si O O O Si Si O O O O O O Si Si O O O O O O Si Si O O O O O Si Si O O O O Si O Si O Si Hf O O Hf O O Hf Hf Hf O O Hf O O Hf O O O O O O Hf Hf O O Hf O O O O O O O O Hf O O Hf O O Hf Hf O O Hf O O O O O O Hf O Hf O O O Hf O O O Hf Hf Hf Hf O O O O O Hf Hf Ga Ga Ga Ga Ga O O O Ga O O O O O O Ga O O O Ga O O O Ga Ga O Ga O O Ga", "tags": "111010101010111010011001010101100011111010010110000111001101001101000001211112221112221121212212111211121112221221221211222121111212212121212222111111111111111111111111111111", "positions_angstrom": [[5.044, 4.009, 15.74], [2.083, 0.485, 11.049], [0.561, 6.832, 11.557], [4.388, 4.452, 6.289], [2.711, 8.774, 12.07], [7.135, 4.186, 6.222], [3.859, 2.095, 12.355], [8.097, 5.47, 6.597], [6.546, 4.54, 15.476], [2.338, 1.19, 6.033], [6.524, 1.163, 10.032], [5.652, 2.505, 7.666], [5.883, 7.585, 9.794], [7.044, 6.507, 10.087], [8.272, 3.649, 11.805], [0.326, 8.301, 8.658], [8.596, 7.664, 12.138], [5.387, 7.601, 8.266], [7.51, 8.94, 7.2], [7.645, 4.552, 12.988], [3.06, 6.402, 12.647], [2.685, 3.723, 8.001], [7.8, 0.941, 7.79], [0.703, 3.346, 11.156], [9.202, 10.196, 5.644], [7.52, 5.338, 14.422], [0.176, 9.542, 5.976], [1.558, 5.768, 12.21], [9.549, 5.746, 5.896], [3.555, 1.172, 11.088], [9.771, 4.089, 11.312], [5.148, 8.707, 6.004], [6.307, 1.23, 8.438], [0.181, 9.492, 7.59], [1.637, 9.462, 11.07], [6.902, 6.806, 14.223], [9.612, 8.086, 9.707], [4.547, 7.31, 10.671], [7.33, 5.11, 9.331], [5.132, 10.328, 6.261], [4.946, 2.539, 15.124], [1.743, 5.409, 6.061], [5.978, 4.854, 8.503], [0.829, 2.423, 12.455], [0.517, 6.892, 7.868], [3.564, 1.97, 9.677], [3.92, 7.705, 12.082], [0.481, 6.482, 6.294], [0.49, 7.967, 5.508], [2.345, 2.781, 5.576], [3.814, 0.568, 5.716], [6.543, 9.003, 10.164], [1.6, 8.736, 9.613], [8.25, 2.112, 12.266], [2.765, 4.144, 6.431], [6.256, 7.944, 6.936], [7.472, 3.927, 10.408], [5.121, 8.173, 13.069], [8.501, 5.274, 8.172], [4.615, 10.436, 11.158], [6.557, 0.323, 5.598], [7.849, 10.387, 6.529], [6.212, 10.357, 10.949], [0.152, 9.352, 11.746], [1.267, 0.123, 5.404], [0.979, 2.608, 9.722], [5.297, 0.058, 7.886], [2.272, 2.344, 8.746], [1.971, 1.234, 7.617], [5.749, 4.013, 7.112], [7.004, 6.656, 6.317], [9.888, 7.946, 11.31], [10.308, 2.217, 24.218], [2.269, 0.589, 20.982], [10.268, 3.679, 20.45], [0.946, 5.543, 20.523], [10.407, 0.872, 20.186], [3.91, 3.966, 24.645], [2.468, 7.464, 23.123], [5.059, 5.714, 24.211], [9.348, 10.043, 16.073], [4.172, 10.334, 14.713], [0.74, 3.304, 15.72], [10.306, 5.716, 24.227], [6.308, 5.715, 22.626], [6.35, 0.464, 24.592], [8.652, 4.165, 19.362], [2.256, 3.847, 20.985], [9.159, 7.467, 24.654], [0.525, 7.643, 19.215], [9.162, 0.473, 24.653], [2.095, 9.759, 18.827], [9.16, 3.965, 24.648], [5.057, 9.211, 24.217], [6.244, 5.933, 20.503], [1.058, 9.209, 22.642], [7.483, 0.437, 20.905], [2.478, 6.149, 14.921], [7.131, 4.007, 20.924], [1.101, 3.968, 24.591], [7.468, 7.544, 20.994], [3.211, 7.512, 17.8], [9.766, 4.022, 17.684], [3.586, 9.213, 22.829], [7.326, 9.039, 18.897], [5.078, 10.157, 18.736], [1.405, 8.126, 17.508], [8.837, 2.217, 22.829], [1.102, 0.466, 24.591], [7.723, 7.466, 23.12], [7.433, 5.826, 18.877], [3.91, 7.464, 24.644], [10.309, 9.215, 24.228], [3.385, 3.834, 18.858], [8.836, 9.218, 22.842], [3.582, 5.714, 22.828], [8.713, 0.424, 19.107], [1.065, 2.215, 22.636], [4.532, 3.981, 17.281], [7.743, 2.258, 19.167], [1.056, 5.719, 22.64], [3.589, 2.213, 22.835], [6.351, 3.971, 24.592], [6.185, 2.028, 20.574], [3.911, 0.462, 24.648], [6.07, 9.256, 20.532], [9.682, 1.079, 14.554], [2.074, 5.414, 18.91], [2.114, 1.2, 14.571], [7.724, 0.467, 23.125], [2.246, 7.349, 20.969], [8.835, 5.717, 22.838], [6.35, 7.461, 24.587], [8.856, 7.589, 19.104], [7.721, 3.967, 23.12], [0.919, 9.459, 20.443], [5.057, 2.214, 24.224], [10.04, 0.941, 17.497], [6.311, 2.221, 22.641], [4.97, 7.62, 20.295], [1.1, 7.466, 24.601], [6.311, 9.21, 22.634], [2.472, 3.964, 23.119], [2.474, 0.463, 23.121], [6.247, 9.635, 17.417], [3.909, 1.589, 14.072], [1.057, 2.289, 20.626], [10.297, 4.919, 16.108], [8.378, 0.645, 13.28], [7.03, 10.189, 12.352], [8.261, 9.542, 14.392], [2.974, 8.08, 14.968], [4.818, 8.593, 14.84], [1.05, 6.286, 16.354], [7.73, 0.199, 17.1], [4.446, 2.256, 19.581], [5.891, 8.414, 16.201], [1.788, 2.508, 18.654], [9.447, 9.225, 20.126], [0.605, 2.196, 14.202], [0.937, 9.485, 15.971], [3.986, 5.028, 15.023], [4.953, 0.358, 21.091], [3.438, 6.87, 19.502], [9.533, 5.923, 20.104], [8.996, 5.434, 15.057], [1.123, 5.35, 13.715], [2.363, 9.928, 14.962], [7.407, 8.274, 13.311], [9.48, 8.395, 17.293], [0.441, 2.511, 17.424], [1.818, 4.552, 11.202], [4.503, 5.224, 19.861], [3.623, 0.444, 19.644]]}, "run_times": ["melt and quench of 2 cells with the learned potential PET-MAD, 64 runs (174 atoms): 2,351 to 6,699 s each on 4 vCPUs (AMD EPYC, Intel Xeon).", "r²SCAN relaxation, 128 runs (174 atoms): 99 to 1,350 s each on 16 vCPUs (AMD EPYC, Intel Xeon).", "HSE06 single point, 4 runs (174 atoms): 418 to 975 s each on 16 vCPUs (AMD EPYC, Intel Xeon)."]}